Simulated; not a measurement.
{"series": "The (11-27)[1-100] symmetric tilt boundary in hcp crystals", "what_changes": "the crystal", "about": "These values are gathered from the members' own records, and the series may have further members that aren't given here. A pair of members is compared in the methods that have both. The methods disagree on it if two put it in opposite orders, each by more than any stated margin, and it's otherwise too close to tell if one is within that margin. Signs are counted likewise. A percentage is null where the mean size is within the margin. Agreement between methods doesn't show that they're right.", "quantities": [{"quantity": "the boundary's energy, in J/m²", "methods_and_checks": [{"for": ["Co"], "about": "DFT at 0 K in the DFT code, on the lowest form that a search with potentials found, but for any that was set aside. The parted faces keep the boundary's repeat, with no larger reconstruction, and may keep part of the boundary. This sort missed its lab check, of clean boundaries in metals. The median of three of our higher-energy boundaries stood for a polycrystal. The energies were measured hot, and ours are at 0 K. Works of separation are unchecked."}, {"for": ["Hf", "Re", "Ru", "Ti", "Zr"], "about": "DFT at 0 K in the DFT code, on the lowest form that a search with potentials found, but for any that was set aside. r²SCAN relaxed it, and PBEsol and RPBE are single points, scaled to their own bulk volumes. The parted faces keep the boundary's repeat, with no larger reconstruction, and may keep part of the boundary. This sort missed its lab check, of clean boundaries in metals. The median of three of our higher-energy boundaries stood for a polycrystal. The energies were measured hot, and ours are at 0 K. Works of separation are unchecked."}], "members": [{"member": "Co"}, {"member": "Hf", "note": "The grains are distorted even in their middles (an atom's neighbours lie up to 0.15 Å from their places), so the two boundaries interact. ", "r²SCAN": 0.978, "PBEsol": 0.907, "RPBE": 0.897}, {"member": "Re", "note": "The grains are distorted even in their middles (an atom's neighbours lie up to 0.18 Å from their places), so the two boundaries interact. ", "r²SCAN": 1.636, "PBEsol": 1.821, "RPBE": 1.592}, {"member": "Ru", "r²SCAN": 2.16, "PBEsol": 2.298, "RPBE": 1.966}, {"member": "Ti", "note": "In our r²SCAN single points the ω phase lies about 15 meV an atom below hcp, so an ω-like core would be favoured. A lower candidate was set aside, since its grains had distorted to their middles or its relaxation hadn't ended. With all its atoms free, the cleaved cell's thin grains or its second boundary changed, and r²SCAN's work of separation was 3.41 J/m². So the half of it around that boundary was held, which can leave the work a few per cent high. The grains are distorted even in their middles (an atom's neighbours lie up to 0.21 Å from their places), so the two boundaries interact. 63% of the cell's atoms fit neither grain, so this is a wide layer, perhaps of another phase, whose energy needn't be a sharp boundary's and may depend on the cell.", "r²SCAN": 0.78, "PBEsol": 0.728, "RPBE": 0.756}, {"member": "Zr", "note": "In our r²SCAN single points the ω phase lies about 15 meV an atom below hcp, so an ω-like core would be favoured. The grains are distorted even in their middles (an atom's neighbours lie up to 0.22 Å from their places), so the two boundaries interact. 64% of the cell's atoms fit neither grain, so this is a wide layer, perhaps of another phase, whose energy needn't be a sharp boundary's and may depend on the cell.", "r²SCAN": 0.7, "PBEsol": 0.663, "RPBE": 0.678}]}, {"quantity": "the work of separation, in J/m²", "methods_and_checks": [{"for": ["Co"], "about": "DFT at 0 K in the DFT code, on the lowest form that a search with potentials found, but for any that was set aside. The parted faces keep the boundary's repeat, with no larger reconstruction, and may keep part of the boundary. This sort missed its lab check, of clean boundaries in metals. The median of three of our higher-energy boundaries stood for a polycrystal. The energies were measured hot, and ours are at 0 K. Works of separation are unchecked."}, {"for": ["Hf", "Re", "Ru", "Ti", "Zr"], "about": "DFT at 0 K in the DFT code, on the lowest form that a search with potentials found, but for any that was set aside. r²SCAN relaxed it, and PBEsol and RPBE are single points, scaled to their own bulk volumes. The parted faces keep the boundary's repeat, with no larger reconstruction, and may keep part of the boundary. This sort missed its lab check, of clean boundaries in metals. The median of three of our higher-energy boundaries stood for a polycrystal. The energies were measured hot, and ours are at 0 K. Works of separation are unchecked."}], "members": [{"member": "Co"}, {"member": "Hf", "note": "The grains are distorted even in their middles (an atom's neighbours lie up to 0.15 Å from their places), so the two boundaries interact. ", "r²SCAN": 3.32, "PBEsol": 3.37, "RPBE": 2.74}, {"member": "Re", "note": "The grains are distorted even in their middles (an atom's neighbours lie up to 0.18 Å from their places), so the two boundaries interact. ", "r²SCAN": 5.43, "PBEsol": 5.73, "RPBE": 4.7}, {"member": "Ru", "r²SCAN": 4.55, "PBEsol": 4.91, "RPBE": 3.78}, {"member": "Ti", "note": "In our r²SCAN single points the ω phase lies about 15 meV an atom below hcp, so an ω-like core would be favoured. A lower candidate was set aside, since its grains had distorted to their middles or its relaxation hadn't ended. With all its atoms free, the cleaved cell's thin grains or its second boundary changed, and r²SCAN's work of separation was 3.41 J/m². So the half of it around that boundary was held, which can leave the work a few per cent high. The grains are distorted even in their middles (an atom's neighbours lie up to 0.21 Å from their places), so the two boundaries interact. 63% of the cell's atoms fit neither grain, so this is a wide layer, perhaps of another phase, whose energy needn't be a sharp boundary's and may depend on the cell.", "r²SCAN": 3.56, "PBEsol": 3.97, "RPBE": 3.2}, {"member": "Zr", "note": "In our r²SCAN single points the ω phase lies about 15 meV an atom below hcp, so an ω-like core would be favoured. The grains are distorted even in their middles (an atom's neighbours lie up to 0.22 Å from their places), so the two boundaries interact. 64% of the cell's atoms fit neither grain, so this is a wide layer, perhaps of another phase, whose energy needn't be a sharp boundary's and may depend on the cell.", "r²SCAN": 3.11, "PBEsol": 3.26, "RPBE": 2.65}]}, {"quantity": "the excess volume, in Å³/Å²", "methods_and_checks": [{"for": ["Co"], "about": "DFT at 0 K in the DFT code, on the lowest form that a search with potentials found, but for any that was set aside. The parted faces keep the boundary's repeat, with no larger reconstruction, and may keep part of the boundary. This sort missed its lab check, of clean boundaries in metals. The median of three of our higher-energy boundaries stood for a polycrystal. The energies were measured hot, and ours are at 0 K. Works of separation are unchecked."}, {"for": ["Hf", "Re", "Ru", "Ti", "Zr"], "about": "DFT at 0 K in the DFT code, on the lowest form that a search with potentials found, but for any that was set aside. r²SCAN relaxed it, and PBEsol and RPBE are single points, scaled to their own bulk volumes. The parted faces keep the boundary's repeat, with no larger reconstruction, and may keep part of the boundary. This sort missed its lab check, of clean boundaries in metals. The median of three of our higher-energy boundaries stood for a polycrystal. The energies were measured hot, and ours are at 0 K. Works of separation are unchecked."}], "members": [{"member": "Co"}, {"member": "Hf", "note": "The grains are distorted even in their middles (an atom's neighbours lie up to 0.15 Å from their places), so the two boundaries interact. ", "r²SCAN": 0.14}, {"member": "Re", "note": "The grains are distorted even in their middles (an atom's neighbours lie up to 0.18 Å from their places), so the two boundaries interact. ", "r²SCAN": 0.22}, {"member": "Ru", "r²SCAN": 0.29}, {"member": "Ti", "note": "In our r²SCAN single points the ω phase lies about 15 meV an atom below hcp, so an ω-like core would be favoured. A lower candidate was set aside, since its grains had distorted to their middles or its relaxation hadn't ended. With all its atoms free, the cleaved cell's thin grains or its second boundary changed, and r²SCAN's work of separation was 3.41 J/m². So the half of it around that boundary was held, which can leave the work a few per cent high. The grains are distorted even in their middles (an atom's neighbours lie up to 0.21 Å from their places), so the two boundaries interact. 63% of the cell's atoms fit neither grain, so this is a wide layer, perhaps of another phase, whose energy needn't be a sharp boundary's and may depend on the cell.", "r²SCAN": 0.0}, {"member": "Zr", "note": "In our r²SCAN single points the ω phase lies about 15 meV an atom below hcp, so an ω-like core would be favoured. The grains are distorted even in their middles (an atom's neighbours lie up to 0.22 Å from their places), so the two boundaries interact. 64% of the cell's atoms fit neither grain, so this is a wide layer, perhaps of another phase, whose energy needn't be a sharp boundary's and may depend on the cell.", "r²SCAN": 0.05}]}]}